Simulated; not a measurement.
{"formula": "Ti2Zn5Sn", "space_group": "Pbam", "property": "optical response and colour of a metal", "method": {"name": "r²SCAN", "program": "dft", "known_error": "In our tests on 21 metals, its reflectance near 633 nm missed the measured one by 4 percentage points in the median, but by 19 to 28 in copper, TiN and AuAl₂, and in an earlier test by 38 in VN."}, "notes": ["The spectrum is that of independent particles, without local fields or spin–orbit coupling. The free electrons' damping isn't calculated, but taken as 0.1 eV. The transitions between bands are smeared by 0.1 eV, and their lifetimes, which would smooth peaks and dips, are left out.", "A reflectance is a flat surface's at normal incidence, and the colour is that of its mirror reflection in daylight. They and ε are means over polarisations. The film is free-standing and has that mean ε, and the sunlight is AM1.5G. The sphere is far smaller than the wavelength, and a value for a range is a mean over photon energy. The dip is the lowest clear local minimum from 390 to 750 nm, and its place is only rough.", "The lowest plasmon is taken as the first energy at which ε₁ rises through zero with an ε₂ under 2, or under 5 if that zero is sharp. The strongest peak of energy loss can lie far higher. Over 8 eV ε₁ often grazes zero, so the plasmon can be many eV wide, and another zero could have counted. Its energy hasn't been tested against measurement."], "values": {"unscreened_plasma_energy_of_free_electrons_eV": 4.08, "least_unscreened_plasma_energy_over_polarisations_eV": 3.82, "polarisation_of_plasmon_and_onset": "along c", "lowest_plasmon_eV": 14.1, "interband_onset_eV": null, "reflectance_percent": {"450 nm": 41, "550 nm": 49, "633 nm": 51, "650 nm": 50}, "permittivity_at_633_nm": {"ε1": 5.6, "ε2": 20}, "dip_in_reflectance": {"wavelength_nm": 400, "reflectance_percent": 36}, "interband_ε2": {"0.5 eV": 32, "0.75 eV": 27, "1 eV": 22, "1.25 eV": 17, "1.5 eV": 17, "2 eV": 20, "3 eV": 10, "5 eV": 17}, "colour_CIELAB": {"L*": 75, "a*": -1, "b*": 9, "C*": 9}, "sunlight_absorbed_by_an_opaque_piece_percent": 49, "daylight_through_a_10_nm_film_percent": 26, "width_of_hyperbolic_range_eV": 0.0, "absorption_of_a_small_sphere_in_water_um2_per_um3": {"400 to 700 nm": 15, "700 to 1350 nm": 6.4}, "mean_interband_ε2_from_800_to_2500_nm": 22}, "structure": {"cell": {"a": 5.635, "b": 11.229, "c": 3.934}, "sites": [["Ti", "4g", 0.2457, 0.3756, 0], ["Zn", "2b", 0, 0, 0.5], ["Zn", "4g", 0.231, 0.1335, 0], ["Zn", "4h", 0.0047, 0.7576, 0.5], ["Sn", "2d", 0, 0.5, 0.5]], "relaxed_in": "r²SCAN", "starting_structure": "a guess, made by putting other elements into another crystal's structure, and relaxing or resizing it with learned potentials"}, "ground_state": {"method": "r²SCAN", "program": "dft", "energy_above_hull_meV_per_atom": 0, "magnetic_order": "none"}, "notes_on_the_results": {"notes": ["The free electrons' plasma energy is 4.08 eV (3.8 along a, 4.1 along b and 4.3 along c). The plasmon is given for light polarised along c, where the crystal conducts best. That polarisation's ε₁ first rises through zero at 1.28 eV, but with an ε₂ of 20 that is too damped to count as a plasmon. The lowest zero that is sharp, or has little loss, is the plasmon at 14.10 eV.", "Up to 8 eV, the mean ε₂ of the transitions between bands has a local peak of 23 at 4.4 eV. For light polarised along c, the ε₂ of the transitions between bands is already over 1 at 0.3 eV, the lowest energy that is looked at, so no onset is given. A clear window, in which it stays under 1 just above the plasmon, is looked for only where the plasmon lies under 5 eV.", "At 633 nm, depending on the polarisation, it reflects 49% along a, 50% along b and 52% along c, a contrast of 4 points by the unrounded values.", "Between 0.5 and 5 eV, a small sphere of it in water absorbs with its most prominent peak at 2.84 eV, where its cross-section for each volume is 20 μm² per μm³ and ε is 3.1 + 11i for the polarisation that absorbs most. By 5 eV that cross-section has risen further, to 31. The sphere's plasmon needs ε₁ near −3.5 and a small ε₂.", "From 1.12 eV to 1.27 eV, ε₁ is negative for one polarisation and positive for another, and that is the widest of several such stretches. But to count as hyperbolic it has to be larger in size than ε₂ in both, and no such range is 0.05 eV wide. Within that stretch it comes nearest at 1.19 eV, where ε is 1.8 + 19i along a, 0.36 + 17i along b and −2.1 + 22i along c."]}, "run_times": {"this_property": ["r²SCAN single point with independent-particle optics (16 atoms, 240 k-points, 120-point k-mesh for the optics, 196 bands, k·p interpolation between the k-points): 3.5 min on 4 vCPUs (AMD EPYC)."]}}